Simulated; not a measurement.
{"formula": "CaNiZnGe2", "space_group": "I-4m2", "property": "plasma frequency and Fermi velocity", "method": {"name": "r²SCAN", "program": "The DFT code and BoltzTraP2 26.3.1", "known_error": "In our tests on 28 metals, its plasma frequencies missed the measured ones by 13% in the median and were mostly too high, most of all in the magnets Fe and FeSn, at 1.7 and 2.6 times the measured."}, "notes": ["BoltzTraP2 interpolated the bands from 210 irreducible k-points. The sums over the Fermi surface are at 300 K, without spin–orbit coupling. The plasma frequency is Drude's, unscreened. All electrons are taken to have one mean free path λ, which isn't calculated. Correlations that make electrons heavier are left out."], "structure": {"cell": {"a": 4.086, "c": 10.379}, "sites": [["Ca", "2a", 0, 0, 0], ["Ni", "2c", 0, 0.5, 0.25], ["Zn", "2d", 0, 0.5, 0.75], ["Ge", "4e", 0, 0, 0.3793]], "relaxed_in": "r²SCAN", "starting_structure": "a calculated one from the Alexandria database"}, "values": {"plasma_frequency_eV": 4.93, "rms_fermi_velocity_1e5_m_per_s": 6.4, "resistivity_times_mean_free_path_1e-16_ohm_m2": 13.4, "lowest_plasma_frequency_eV": 4.75, "highest_plasma_frequency_eV": 5.27, "resistivity_times_mean_free_path_along_best_axis_1e-16_ohm_m2": 11.3, "resistivity_times_mean_free_path_along_worst_axis_1e-16_ohm_m2": 14.7}, "ground_state": {"method": "r²SCAN", "program": "dft", "energy_above_hull_meV_per_atom": 18, "magnetic_order": "none"}, "notes_on_the_results": {"notes": ["The plasma frequency is 4.75 eV in the ab plane and 5.27 along c, with a root mean square of 4.93. On their own k-mesh, these sums have 0.39 states per eV and atom at the Fermi level.", "The resistivity times λ is 14.7 × 10⁻¹⁶ Ω m² in the ab plane and 11.3 along c, with a harmonic mean of 13.4."]}, "run_times": {"this_property": ["r²SCAN single point with band energies, 3 runs (5 atoms, 512 k-points): from 13 s (bands at 89 k-points) to 26 s (bands at 320 k-points) on 4 vCPUs (AMD EPYC), summing to 59 s.", "BoltzTraP2, band interpolation and Boltzmann transport, 2 runs (5 atoms, 3 bands): 4 s (89 irreducible k-points) and 4 s (210 irreducible k-points) on 4 vCPUs (AMD EPYC).", "Together these used 4.5 vCPU-minutes."]}}